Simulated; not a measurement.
{"formula": "Pd5PtAg6", "space_group": "Immm", "property": "plasma frequency and Fermi velocity", "method": {"name": "r²SCAN", "program": "The DFT code and BoltzTraP2 26.3.1", "known_error": "In our tests on 28 metals, its plasma frequencies missed the measured ones by 13% in the median and were mostly too high, most of all in the magnets Fe and FeSn, at 1.7 and 2.6 times the measured."}, "notes": ["The sums over the Fermi surface are at 300 K, without spin–orbit coupling. The plasma frequency is Drude's, unscreened. All electrons are taken to have one mean free path λ, which isn't calculated. Correlations that make electrons heavier are left out."], "caution": "Some of these results are doubtful; see the notes after them.", "structure": {"cell": {"a": 3.965, "b": 8.157, "c": 11.886}, "sites": [["Pd", "2a", 0, 0, 0], ["Pd", "4i", 0, 0, 0.3356], ["Pd", "4j", 0.5, 0, 0.1681], ["Pt", "2d", 0.5, 0, 0.5], ["Ag", "4h", 0, 0.2524, 0.5], ["Ag", "8l", 0, 0.2488, 0.1669]], "relaxed_in": "r²SCAN", "starting_structure": "a calculated one from the Alexandria database"}, "values": {"plasma_frequency_eV": 5.88, "rms_fermi_velocity_1e5_m_per_s": 7.79, "resistivity_times_mean_free_path_1e-16_ohm_m2": 12.1, "lowest_plasma_frequency_eV": 5.47, "highest_plasma_frequency_eV": 6.21, "resistivity_times_mean_free_path_along_best_axis_1e-16_ohm_m2": 10.2, "resistivity_times_mean_free_path_along_worst_axis_1e-16_ohm_m2": 15.2}, "ground_state": {"method": "r²SCAN", "program": "dft", "energy_above_hull_meV_per_atom": 30, "magnetic_order": "none"}, "notes_on_the_results": {"notes": ["The plasma frequency is 6.21 eV along a, 5.94 along c and 5.47 along b, with a root mean square of 5.88. On their own k-mesh, these sums have 0.35 states per eV and atom at the Fermi level.", "The resistivity times λ is 10.2 × 10⁻¹⁶ Ω m² along a, 12.0 along c and 15.2 along b, with a harmonic mean of 12.1.", "A check of the slopes at some points suggests that the interpolation makes the plasma frequency about 4% too low."]}, "run_times": {"this_property": ["r²SCAN single point with band energies, 28 runs (12 atoms, 288 k-points): from 12 s (bands at 76 k-points) to 2.2 min (bands at 756 k-points) on 16 vCPUs (Intel Xeon), summing to 31 min.", "BoltzTraP2, band interpolation and Boltzmann transport, 4 runs (12 atoms, 10 bands): from 10 s (76 irreducible k-points) to 26 s (1,258 irreducible k-points) on 4 vCPUs (AMD EPYC), summing to 69 s.", "BoltzTraP2, band interpolation and Boltzmann transport, 2 runs (12 atoms, 10 bands): 50 s (3,449 irreducible k-points) and 5.6 min (9,837 irreducible k-points) on 32 vCPUs (AMD EPYC).", "Together these used 12 vCPU-hours."]}}